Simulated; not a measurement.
{"formula": "La2ScSb3", "space_group": "C2/m", "property": "Mössbauer parameters", "of": {"nucleus": "121Sb"}, "method": {"name": "r²SCAN+rVV10", "program": "dft", "known_error": "In our tests its isomer shifts missed 16 measured ones by 0.5 mm/s on average, and its quadrupole couplings missed 83 measured ones of various elements, three of them Sb's, by 10% in the median."}, "notes": ["The parameters are for atoms at rest. Velocities are for the γ ray of 37.13 keV. The coupling is eQVzz, for the ground level's tabulated quadrupole moment Q of −543 mb (Stone, IAEA, INDC(NDS)-0833, 2021). A site's number counts its element's sites in the structure's order.", "The isomer shift is against InSb, from the density at the nucleus by a straight line that is fitted to the measured shifts of 16 sites. In our tests that line put InSb itself at +0.47 mm/s, and not at zero. How well it ranks similar crystals hasn't been tested.", "Spin–orbit coupling is left out, which can move the gradients at and beside Sb. In our tests it moved some heavy elements' by next to nothing, and Bi's in Bi₂Se₃ by over half."], "values": {"sites": {"Sb1": {"isomer_shift_mm_per_s": 1.03, "quadrupole_coupling_mm_per_s": 2.41, "Vzz_1e21_V_per_m2": -5.49, "asymmetry": 0.22, "Vzz_axis": "towards a neighbouring La"}, "Sb2": {"isomer_shift_mm_per_s": 1.06, "quadrupole_coupling_mm_per_s": 2.39, "Vzz_1e21_V_per_m2": -5.45, "asymmetry": 0.17, "Vzz_axis": "towards a neighbouring La"}}, "mean_isomer_shift_mm_per_s": 1.05}, "structure": {"cell": {"a": 7.745, "b": 13.417, "c": 7.73, "beta": 109.65}, "sites": [["La", "2a", 0, 0, 0], ["La", "2d", 0, 0.5, 0.5], ["La", "4g", 0, 0.3379, 0], ["Sc", "4h", 0, 0.1683, 0.5], ["Sb", "4i", 0.2268, 0, 0.7277], ["Sb", "8j", 0.248, 0.1742, 0.2669]], "relaxed_in": "r²SCAN+rVV10", "starting_structure": "a calculated one from the Alexandria database"}, "ground_state": {"method": "r²SCAN+rVV10", "program": "dft", "energy_above_hull_meV_per_atom": 49, "magnetic_order": "none"}, "notes_on_the_results": {"notes": ["By Löwdin's projections, Sb1's valence shell holds 1.57 s and 3.95 p electrons, of which the p orbital along the axis of Vzz holds 1.31 electrons, and the two across it 1.32 each on average; Sb2's valence shell holds 1.57 s and 3.96 p electrons, of which the p orbital along the axis of Vzz holds 1.31 electrons, and the two across it 1.32 each on average. These counts move charge from anions to cations, so they compare only between sites with like neighbours, and to about 0.03 electron. In our tests an imbalance of under 0.2 electron followed the gradient poorly. In a few test crystals an s electron was worth about −19 mm/s of shift, and a p electron +1."]}, "run_times": {"this_property": ["r²SCAN+rVV10 single point with electric field gradients, 2 runs (12 atoms): 18 s (294 k-points) and 30 s (525 k-points) on 16 vCPUs (AMD EPYC).", "r²SCAN+rVV10 single point (12 atoms, 294 k-points): 36 s on 16 vCPUs (AMD EPYC).", "Together these used 22 vCPU-minutes."]}}